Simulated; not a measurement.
{"formula": "LaCoGe3", "space_group": "I4mm", "property": "phonon-limited electrical resistivity", "method": {"name": "Harmonic phonons and their coupling to the electrons by linear response in r²SCAN, without spin–orbit coupling, and then the Boltzmann equation, whose result our own script scales to the converged plasma energy", "program": "dft", "known_error": "In our tests it gave 0.35 to 1.6 times the measured resistivities of 37 compounds, and typically 0.85 times."}, "notes": ["The mesh of phonons stands for a supercell 12 Å wide. The electrons' smearing of 0.4 eV, with which the phonons were calculated, can hide a weak charge-density wave. For the sums over the Fermi surface, the phonons and their coupling were interpolated onto a much denser mesh.", "The resistivity that is given without an axis is the inverse of the conductivity's mean over directions, the mean free path is a mean too, and the plasma energy a root mean square.", "In our tests on 20 superconductors, λ in r²SCAN was typically 1.5 times the value inferred from experiment."], "values": {"resistivity_300K_microohm_cm": 26, "resistivity_by_axis_300K_microohm_cm": {"a": 28, "c": 24}, "resistivity_rise_300K_percent_per_K": 0.36, "resistivity_77K_microohm_cm": 4.0, "resistivity_of_8nm_wire_along_best_of_three_axes_300K_microohm_cm": 40, "current_weighted_mean_free_path_300K_nm": 8.7, "drude_lifetime_300K_fs": 15, "electronic_thermal_conductivity_by_wiedemann_franz_300K_W_per_m_K": 28, "plasma_energy_eV": 3.5, "plasma_energy_by_axis_eV": {"a": 3.4, "c": 3.7}, "root_mean_square_fermi_speed_1e6_m_per_s": 0.5, "states_of_both_spins_at_fermi_level_per_eV_per_atom": 0.35, "electron_phonon_coupling_lambda": 0.27, "transport_electron_phonon_coupling": 0.28, "phonon_energy_below_which_half_of_the_transport_coupling_lies_meV": 18, "phonon_energy_below_which_half_of_the_resistivity_at_77K_lies_meV": 15}, "structure": {"cell": {"a": 4.342, "c": 9.855}, "sites": [["La", "2a", 0, 0, 0], ["Co", "2a", 0, 0, 0.3341], ["Ge", "2a", 0, 0, 0.5667], ["Ge", "4b", 0, 0.5, 0.2415]], "relaxed_in": "r²SCAN", "starting_structure": "a measured one from the Crystallography Open Database"}, "ground_state": {"method": "r²SCAN", "program": "dft", "energy_above_hull_meV_per_atom": 0, "magnetic_order": "none"}, "notes_on_the_results": {"notes": ["In μΩ cm, the resistivity is 1207 times the transport coupling, λ_tr, over the square of the plasma energy in eV, times 0.95 for how fully 300 K excites the phonons, and times 0.99 for the rest: the current favours the states that scatter least, and the bands change within kT of the Fermi level. The rise with temperature and the value at 77 K are by Ziman's formula, which at 77 K lay 10 to 80% above the full Boltzmann equation in our tests.", "The wire is a square one along c, the best of three directions at right angles, whose walls scatter every electron diffusely. Wires in other directions may differ: in our two tests on cubic metals, they gave up to 7% more in NiAl, and about twice as much in ReO₃.", "The mean free path isn't scaled to the converged plasma energy, and its convergence with the mesh for the Fermi surface wasn't checked. With an eighth of the points on the mesh for the Fermi surface, the resistivity comes out 2% higher, and changes by up to 3% along single directions, and the wire's differs by 1%. The full mesh's density of states is within 3% of the converged one. The phonons' own mesh wasn't refined. At q = (0.5, 0, 0.5) in the reciprocal axes of the cell that is given, where a distortion would double the primitive cell, the phonons are merely interpolated, so an instability there could be missed."]}, "run_times": {"this_property": ["r²SCAN single point, 2 runs (5 atoms): 8 s (128 k-points) and 17 s (972 k-points) on 4 vCPUs (AMD EPYC).", "r²SCAN relaxation (5 atoms, 400 k-points, 3 steps): 12 s on 4 vCPUs (AMD EPYC).", "r²SCAN DFPT electron–phonon coupling with its ground state, Boltzmann resistivity and Eliashberg equations (5 atoms, 432 k-points, 16-point q-mesh, 8,192-point fine k- and q-mesh): 60 min on 16 vCPUs (AMD EPYC).", "Together these used 16 vCPU-hours."]}}